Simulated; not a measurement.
{"formula": "SrCeTi2O6", "space_group": "I-42m", "property": "a calculation that gave no result", "of": {"calculation": "magnetocrystalline anisotropy", "settings": {"functional": "r2SCAN", "self-consistent": false}}, "method": {"name": "magnetocrystalline anisotropy, for the crystal as relaxed in r²SCAN+U (U = 1 eV on Ce and 1.4 eV on Ti)", "program": "dft"}, "notes": ["The remaining notes are on the crystal's structure and ground state.", "r²SCAN+U can choose the wrong magnetic order, or give one to a crystal that really has none."], "caution": "The crystal's structure or ground state is in some doubt; see the notes after the results.", "structure": {"cell": {"a": 5.507, "c": 7.944}, "sites": [["Sr", "2a", 0, 0, 0], ["Ce", "2b", 0, 0, 0.5], ["Ti", "4d", 0, 0.5, 0.25], ["O", "4c", 0, 0.5, 0], ["O", "8i", 0.2024, 0.2024, 0.2573]], "relaxed_in": "r²SCAN+U (U = 1 eV on Ce and 1.4 eV on Ti)", "starting_structure": "a calculated one, made by putting other elements into a structure from the Materials Project or the Crystallography Open Database and relaxing it with the learned potential PET-OMat"}, "ground_state": {"method": "r²SCAN+U", "program": "dft", "energy_above_hull_meV_per_atom": 19, "magnetic_order": "ferrimagnetic"}, "notes_on_the_results": {"notes": ["The anisotropy is not settled, since the spins' response to spin–orbit coupling could not be solved.", "The remaining notes are on the crystal's structure and ground state.", "Another structure of this formula, one built by analogy with a form of CaPrTi₂O₆, in space group Pc, lies 14 meV per atom below the crystal.", "The Ti ions lie on a symmetry axis and, by a rough count from the net moment, may have their d level partly filled, and no run started from a Jahn–Teller distortion that alternates from ion to ion. So r²SCAN+U could have missed a gap that needs such a distortion, or an order of the orbitals or charges.", "The crystal comes out as a metal with its U, which suits insulators: a U favours moments, and an order of charges or orbitals that would open a gap can be missed."]}, "run_times": {"this_calculation": ["r²SCAN single point with force-theorem magnetic anisotropy, stopped by an error (10 atoms, 7×7×7 k-mesh, spin-polarised): 63 s on 16 vCPUs (Intel Xeon)."]}}